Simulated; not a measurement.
{"formula": "Ba4Sn3O10", "space_group": "I4/mmm", "property": "point defect", "of": {"defect": "Al on Sn's site", "site": ["Sn", "2a", 0, 0, 0]}, "method": {"name": "r²SCAN supercell at one k-point, searched from several starting structures in PBEsol, relaxed in VASP, given its energies by single points in our DFT code, corrected for its size, and set against HSE06's band edges", "program": "VASP 6.6.1 for the supercells' structures, with our DFT code for their energies, our DFT code for the band edges and the permittivity, and pydefect 0.10.1 for the correction", "known_error": "Twenty-four acceptors' levels were 0.26 eV from measured ones on average, and mostly too deep; formation energies were 0.5 eV off for Schottky and Frenkel pairs, nearly all in halides, and a like calculation of neutral oxygen vacancies was 0.8 eV off. All those tests but the oxygen vacancies' had VASP's energies for the supercells, and not our DFT code's. The cells weren't relaxed again in our DFT code, which would usually change the energies only slightly."}, "notes": ["The remaining notes are on the crystal's structure and ground state.", "The gap of an oxide of Zn, Cd, In or tetravalent Sn in r²SCAN is often half the real one."], "caution": "Some of these results are doubtful; see the notes after them.", "structure": {"cell": {"a": 4.143, "c": 29.83}, "sites": [["Ba", "4e", 0, 0, 0.2969], ["Ba", "4e", 0, 0, 0.4313], ["Sn", "2a", 0, 0, 0], ["Sn", "4e", 0, 0, 0.1387], ["O", "4c", 0, 0.5, 0], ["O", "4e", 0, 0, 0.0692], ["O", "4e", 0, 0, 0.2078], ["O", "8g", 0, 0.5, 0.1379]], "relaxed_in": "r²SCAN", "starting_structure": "a calculated one from the Alexandria database"}, "values": {"host_band_gap_eV": 3.13, "stable_charges": null, "transition_levels": [{"charges": "+2/+1", "above_valence_band_eV": null, "below_conduction_band_eV": null}, {"charges": "+1/0", "above_valence_band_eV": null, "below_conduction_band_eV": null}, {"charges": "0/-1", "above_valence_band_eV": null, "below_conduction_band_eV": null}], "formation_energy_with_fermi_level_at_valence_band_top_eV": {"+2": null, "+1": null, "0": 1.95, "-1": 3.0}, "formation_energy_with_fermi_level_in_mid_gap_eV": 1.44, "growth_for_these_energies": {"favours_the_defect": "most", "chemical_potentials_from_elements_at_0_K_eV": {"Al": -7.0, "Sn": -4.13}, "in_equilibrium_with": ["O₂ gas at 1000 K and 1 bar", "solid Ba₃Sn₂O₇ from the Materials Project", "solid BaAl₂O₄ from the Materials Project"]}, "unpaired_electrons": {"+2": null, "+1": 0, "0": 1, "-1": 0}}, "ground_state": {"method": "r²SCAN", "program": "our DFT code", "energy_above_hull_meV_per_atom": 0, "magnetic_order": "none"}, "notes_on_the_results": {"notes": ["Charges from +3 to −1 were calculated, in a supercell of 85 atoms whose images lie 9.3 Å apart. There, at one mean-value k-point, away from Γ, VASP relaxed 17 defect structures with PBEsol, and then, with r²SCAN, the best at each charge that the defect held. A relaxation stops, often at its first step in the second functional, once it is predicted to gain under 4 meV more in the first or 8 meV in the second, and that gain is counted. One that runs out of steps may have up to 50 meV left. The size correction (after Kumagai and Oba) uses a static permittivity of 14.9 to 18.6 by axis. Of two sites it is on the one that is lowest at a charge of −1, by 0.07 eV in PBEsol. Its other charges were started only there, and on another site its levels may differ.", "Aligned by the mean electrostatic potential, HSE06's valence-band top lies 0.82 eV below r²SCAN's, and its conduction-band bottom 0.14 eV above r²SCAN's, whose gap is 2.17 eV with the supercell's settings. These values leave out spin–orbit coupling, which hardly changes the ground state's gap. Unless it is said below, a deep level stays put while those edges move, so its depth changes by that edge's shift.", "The formation energies and levels are from single points in our DFT code with r²SCAN, at the same k-point, on the structures that VASP relaxed: the perfect cell's and the defect's at charges of +3, +2, +1, 0 and −1, and also as the trapped hole distorts it. The elements' energies are our DFT code's too, as the chemical potentials are. The structures, the spins, the orbitals that decide which states count and the relaxation that follows a capture are VASP's. So are r²SCAN's own gap and band edges above.", "At a charge of −1, it has 6 O at 1.97 to 2.01 Å, where Sn had 6 O at 2.07 Å. At a charge of 0, with one unpaired electron and 65% of the atoms' spin on six O, it has 6 O at 1.96 to 2.00 Å, where Sn had 6 O at 2.07 Å. At a charge of +2, with one unpaired electron and 57% of the atoms' spin on four O, it has 6 O at 1.82 to 2.00 Å, where Sn had 6 O at 2.07 Å, and lies 0.3 Å off the site, and 2 O atoms have moved 0.7 to 0.8 Å towards the defect's site, and two O have formed a bond of 1.52 Å.", "The following capture's numbers are only for information, and aren't settled, since its level may in truth be shallow. At a charge of 0 the defect can capture an electron from the conduction-band bottom, which frees 2.07 eV. The atoms then move, by 1.4 amu^½ Å in mass-weighted distance, and give 0.45 eV to phonons, so the emission peaks at 1.62 eV. Of that relaxation, 0.27 eV is the correction for the cell's size, mostly for the ions' polarisation beyond it. The motion and its forces are only those within the cell. By the forces that set off that motion, the phonons' mean energy is 58 meV, and so the Huang–Rhys factor is 7.8. That makes the band 0.38 eV wide at half its height in the cold, and 0.42 eV at 300 K. The two states' parabolas cross 1.5 eV up, which is the classical barrier to capture without light. Any error in HSE06's gap passes into these energies.", "The closed shell at a charge of +1 came out unstable beside a stable open one, from whose structure it wasn't started. So a lower form or spin of it may have been missed, and its energy and levels aren't settled.", "These numbers aren't settled, and are only for information. With the Fermi level at the valence-band top, the formation energy came out at 1.36 eV at a charge of +1.", "O₂ is taken as no richer than at 1000 K and 1 bar, and all else is at 0 K. With the Fermi level less than 0.12 eV below the conduction-band bottom its energy is below zero, so it would form until it had pushed the Fermi level back.", "Its structure at a charge of +1 isn't described here, and may differ by bonds that are broken or made. Only the nearest neighbours are listed, so longer bonds may be left out. HSE06 often makes so wide a gap too narrow, by a few tenths of an eV or, in the widest, by over 2 eV, so levels may lie further from one edge or both than is given, and one just inside the true gap may be missed. The edges' error also passes into the formation energies of charged states, and of those with a shallow or localised carrier.", "With two or more holes, this defect may have a lower structure than the search found, since two O atoms can then bond, and not every pair was tried. So the values that this is likeliest to change aren't given, and the others are for the structures that were found."]}, "run_times": {"this_property": ["Our DFT code, r²SCAN single point, 8 runs: from 8 s (17 atoms, 49 k-points) to 67 s (85 atoms, 1 k-point, spin-polarised) on 4 vCPUs, summing to 4.7 min.", "Our DFT code, HSE06 single point with band energies (17 atoms, 49 k-points, bands at 2 k-points): 71 s on 16 vCPUs (AMD EPYC).", "Our DFT code, r²SCAN single point with band energies, 2 runs (17 atoms, 81 k-points): 13 s (bands at 4 k-points) and 15 s (bands at 15 k-points) on 4 vCPUs.", "Our DFT code, r²SCAN DFPT Γ-point phonons, permittivity and Born charges with their ground state (17 atoms, 81 k-points, further k-points of its own for the field's response): 46 s on 16 vCPUs (AMD EPYC).", "pydefect, finite-size charge corrections, 28 runs: 2 to 5 s each on 4 vCPUs (AMD EPYC), summing to 67 s.", "Its runs, timed or not, include those on the perfect crystal, and any on an element, but not those behind its hull of competing phases."]}}